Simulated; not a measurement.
{"formula": "SrSeO3", "space_group": "P2_1/m", "property": "electric field gradients and quadrupole couplings", "method": {"name": "r²SCAN", "program": "dft", "known_error": "In our tests on 74 crystals, 83 quadrupole couplings of various elements lay typically 10% from the measured ones, and within 25% four times in five, though small ones can be far off."}, "notes": ["The gradients are for atoms at rest. Vzz is the tensor's principal value of largest size. A coupling is the size of eQVzz/h, for the isotope's tabulated quadrupole moment Q (Stone, IAEA, INDC(NDS)-0833, 2021). A site's number counts its element's sites in the structure's order.", "The remaining notes are on the crystal's structure and ground state.", "The gap in r²SCAN is typically 20 to 30% too narrow, by our tests."], "structure": {"cell": {"a": 4.469, "b": 5.477, "c": 6.551, "beta": 107.27}, "sites": [["Sr", "2e", 0.1566, 0.25, 0.3], ["Se", "2e", 0.4327, 0.25, 0.8423], ["O", "2e", 0.8277, 0.25, 0.8901], ["O", "4f", 0.3221, 0.0104, 0.6708]], "relaxed_in": "r²SCAN", "starting_structure": "a measured one from the Crystallography Open Database"}, "values": {"sites": {"Sr": {"Vzz_1e21_V_per_m2": -3.84, "asymmetry": 0.33, "isotope": "87Sr", "quadrupole_coupling_size_MHz": 28.3, "highest_NQR_line_MHz": 4.68}, "Se": {"Vzz_1e21_V_per_m2": -35.0, "asymmetry": 0.03}, "O1": {"Vzz_1e21_V_per_m2": 13.1, "asymmetry": 0.18, "Vzz_axis": "towards a neighbouring Se", "isotope": "17O", "quadrupole_coupling_size_MHz": 8.11, "highest_NQR_line_MHz": 2.42}, "O2": {"Vzz_1e21_V_per_m2": 13.5, "asymmetry": 0.07, "Vzz_axis": "towards a neighbouring Se", "isotope": "17O", "quadrupole_coupling_size_MHz": 8.36, "highest_NQR_line_MHz": 2.51}}}, "ground_state": {"method": "r²SCAN", "program": "dft", "energy_above_hull_meV_per_atom": 0, "magnetic_order": "none"}, "notes_on_the_results": {"notes": ["By Löwdin's projections, O1's p orbital along the axis of Vzz holds 1.41 electrons, and the two across it 1.78 each on average; O2's p orbital along the axis of Vzz holds 1.40 electrons, and the two across it 1.78 each on average. These counts move charge from anions to cations, so they compare only between sites with like neighbours, and to about 0.03 electron. They can explain a change of tens of percent in a gradient, but no smaller one."]}, "run_times": {"this_property": ["r²SCAN single point with electric field gradients (10 atoms, 270 k-points): 16 s on 4 vCPUs (Intel Xeon).", "r²SCAN single point (10 atoms, 270 k-points): 17 s on 4 vCPUs (AMD EPYC).", "Together these used 2.2 vCPU-minutes."]}}